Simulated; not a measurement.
{"formula": "La12YCo7", "space_group": "R-3", "property": "relaxed structure and formation energy", "method": {"name": "r²SCAN", "program": "dft", "known_error": "On alloys and other crystals with few anions or none in our tests, it missed measured formation enthalpies by 0.05 eV per atom and volumes by 1.5% on average. Its competing phases and elements may have used any of our builds. Put on one zero, their energies agreed within 0.13 meV per atom in nine of ten, but about one magnetic run in fifty ended in another state."}, "notes": ["A learned potential took the relaxation's first steps, and DFT finished it. No distortion of lower symmetry was looked for, except any that an order of spins or orbitals brings, so the crystal may be unstable against one.", "The hull is built from a list of measured and predicted phases of these elements, in the same method. Most of those were relaxed by a learned potential and then loosely by DFT, which in a few left the potential's cell as it was.", "In our tests the cohesive energies of 22 transition metals missed by 0.4 eV per atom on average, and a compound carries its elements' errors in proportion.", "The states at the Fermi level are averaged over about 0.1 eV.", "A label such as La1 counts that element's sites, in the structure's order.", "The formation energy is relative to double hcp La, hcp Y (ferromagnetic in r²SCAN, unlike the real metal; the moments lower that metal by about 40 meV per Y atom) and ferromagnetic fcc Co (lower in r²SCAN than its usual form).", "Our list of phases has no other structure of this formula, so none was compared.", "r²SCAN puts the magnetic metals Cr, Fe and Co too low in energy beside many of their compounds, so one that has been made can seem unstable, most of all where that element is among its competing phases. In our tests, the formation energies of CoSb, Co₂P, Zr₂Co, HfCo₂, FeGe, FeSi and Cr₃Si lay about 0.1 to 0.2 eV per atom above measured ones, but those of Pt's alloys with Cr or Fe (CrPt₃, FePt, FePt₃ and Fe₃Pt) lay about as far below."], "values": {"formation_energy_eV_per_atom": 0.049, "energy_above_hull_meV_per_atom": 118, "cohesive_energy_eV_per_atom": 4.17, "band_gap_eV": 0.0, "states_at_fermi_level_per_eV_per_atom": 0.86, "unenhanced_sommerfeld_coefficient_mJ_per_K2_per_mol_of_atoms": 2.02, "density_g_per_cm3": 6.31, "volume_Å3_per_atom": 28.54, "magnetic_order": "none", "dimensions_of_bonding": 3, "is_polar": false, "nearest_neighbours_Å": {"La–Co": 2.52, "Y–Co": 2.99}, "neighbours": {"La1": "3 Co (1 at 2.52, 1 at 2.70 and 1 at 2.83 Å), 11 La at 3.73 to 4.13 Å and 1 Y at 3.99 Å", "La2": "3 Co (1 at 2.63, 1 at 2.76 and 1 at 2.97 Å), 11 La at 3.76 to 4.13 Å and 1 Y at 3.85 Å", "Y": "6 Co at 2.99 Å and 6 La at 3.85 Å", "Co1": "6 La at 2.76 Å [octahedron, angles 86 to 94°]", "Co2": "5 La at 2.52 to 2.97 Å and 1 Y at 2.99 Å"}, "shortest_distances_of_other_pairs_Å": {"Co–Co": 3.86}, "lowest_mixture_of_other_formulas": [{"formula": "La4Co", "space_group": "I4_1/amd", "share_of_atoms": 0.639, "formation_energy_eV_per_atom": -0.05, "structure_is_from": "Alexandria"}, {"formula": "Y3Co8", "space_group": "Im-3m", "share_of_atoms": 0.183, "formation_energy_eV_per_atom": -0.14, "structure_is_by_analogy": true}, {"formula": "LaCo", "space_group": "P6_3/mmc", "share_of_atoms": 0.178, "formation_energy_eV_per_atom": -0.07, "structure_is_from": "our own calculations"}], "energy_above_that_mixture_meV_per_atom": 118}, "structure": {"cell": {"a": 14.239, "c": 9.754}, "sites": [["La", "18f", 0.0209, 0.438, 0.6569], ["La", "18f", 0.051, 0.8795, 0.3254], ["Y", "3a", 0, 0, 0], ["Co", "3b", 0, 0, 0.5], ["Co", "18f", 0.0388, 0.8474, 0.8309]], "relaxed_in": "r²SCAN", "before_relaxation": {"source": "a calculated one from the Alexandria database", "space_group": "R-3", "cell": {"a": 14.323, "c": 9.778}, "sites": [["La", "18f", 0.0244, 0.4396, 0.6605], ["La", "18f", 0.0483, 0.8775, 0.3262], ["Y", "3a", 0, 0, 0], ["Co", "3b", 0, 0, 0.5], ["Co", "18f", 0.0426, 0.854, 0.832]]}}, "notes_on_the_results": {"notes": ["No lower state came from starting with parallel or opposed spins."]}, "run_times": {"relaxation_and_ground_state": ["The learned potential PET-OMat, first guess at the structure, which DFT may not use (20 atoms): 9 s on 4 vCPUs (AMD EPYC).", "r²SCAN single point (20 atoms, 3×3×3 k-mesh, spin-polarised): 60 s on 4 vCPUs (Intel Xeon).", "r²SCAN single point, 20 runs: from 7 s (20 atoms, 100 k-points, light settings) to 2.5 min (20 atoms, 100 k-points, spin-polarised, light settings) on 16 vCPUs, summing to 14 min.", "r²SCAN relaxation (20 atoms, 80 k-points, 7 steps): 20 s on 16 vCPUs (AMD EPYC).", "r²SCAN single point with band energies (20 atoms, 100 k-points, bands at 89 k-points): 49 s on 16 vCPUs (AMD EPYC).", "Together these used 4.0 vCPU-hours."]}}